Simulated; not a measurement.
{"formula": "Y2RuPdGa4", "space_group": "Amm2", "property": "optical response and colour of a metal", "method": {"name": "r²SCAN", "program": "dft", "known_error": "In our tests on 21 metals, its reflectance near 633 nm missed the measured one by 4 percentage points in the median, but by 19 to 28 in copper, TiN and AuAl₂, and in an earlier test by 38 in VN."}, "notes": ["The spectrum is that of independent particles, without local fields or spin–orbit coupling. The free electrons' damping isn't calculated, but taken as 0.1 eV. The transitions between bands are smeared by 0.1 eV, and their lifetimes, which would smooth peaks and dips, are left out.", "A reflectance is a flat surface's at normal incidence, and the colour is that of its mirror reflection in daylight. They and ε are means over polarisations. The film is free-standing and has that mean ε, and the sunlight is AM1.5G. The sphere is far smaller than the wavelength, and a value for a range is a mean over photon energy.", "The lowest plasmon is taken as the first energy at which ε₁ rises through zero with an ε₂ under 2, or under 5 if that zero is sharp. The strongest peak of energy loss can lie far higher. Over 8 eV ε₁ often grazes zero, so the plasmon can be many eV wide, and another zero could have counted. Its energy hasn't been tested against measurement."], "structure": {"cell": {"a": 6.623, "b": 4.356, "c": 10.126}, "sites": [["Y", "2a", 0, 0, 0], ["Y", "2b", 0.5, 0, 0.1667], ["Ru", "2a", 0, 0, 0.2848], ["Pd", "2b", 0.5, 0, 0.8794], ["Ga", "4c", 0.1936, 0, 0.7135], ["Ga", "4c", 0.3047, 0, 0.4477]], "relaxed_in": "r²SCAN", "starting_structure": "a calculated one from the Open Quantum Materials Database"}, "values": {"unscreened_plasma_energy_of_free_electrons_eV": 3.82, "least_unscreened_plasma_energy_over_polarisations_eV": 3.2, "polarisation_of_plasmon_and_onset": "along b", "lowest_plasmon_eV": 14.4, "interband_onset_eV": null, "reflectance_percent": {"450 nm": 46, "550 nm": 49, "633 nm": 51, "650 nm": 51}, "permittivity_at_633_nm": {"ε1": -0.01, "ε2": 16}, "interband_ε2": {"0.5 eV": 88, "0.75 eV": 34, "1 eV": 27, "1.25 eV": 25, "1.5 eV": 22, "2 eV": 16, "3 eV": 13, "5 eV": 9.7}, "plasmonic_quality_−ε1/ε2_at_633_nm": 0.0, "colour_CIELAB": {"L*": 76, "a*": 0, "b*": 3, "C*": 3}, "sunlight_absorbed_by_an_opaque_piece_percent": 43, "daylight_through_a_10_nm_film_percent": 30, "width_of_hyperbolic_range_eV": 0.0, "absorption_of_a_small_sphere_in_water_um2_per_um3": {"400 to 700 nm": 18, "700 to 1350 nm": 6.3}, "mean_interband_ε2_from_800_to_2500_nm": 33}, "ground_state": {"method": "r²SCAN", "program": "dft", "energy_above_hull_meV_per_atom": 37, "magnetic_order": "none"}, "notes_on_the_results": {"notes": ["The free electrons' plasma energy is 3.82 eV (3.2 along a, 4.4 along b and 3.7 along c). The plasmon is given for light polarised along b, where the crystal conducts best. That polarisation's ε₁ first rises through zero at 2.73 eV, but with an ε₂ of 8.5 that is too damped to count as a plasmon. The lowest zero that is sharp, or has little loss, is the plasmon at 14.40 eV.", "For light polarised along b, the ε₂ of the transitions between bands is already over 1 at 0.3 eV, the lowest energy that is looked at, so no onset is given. A clear window, in which it stays under 1 just above the plasmon, is looked for only where the plasmon lies under 5 eV.", "At 633 nm, by axis, ε is −3.4 + 21i along a, −3.1 + 12i along b and 6.4 + 14i along c. Depending on the polarisation, it reflects 58% along a, 52% along b and 43% along c, a contrast of 15 points.", "The absorption of a small sphere of it in water has no strong, clear peak between 0.5 and 5 eV, but rises to 54 μm² per μm³ by 5 eV. The sphere's plasmon needs ε₁ near −3.5 and a small ε₂.", "From 1.62 eV to 4.93 eV, ε₁ is negative for one polarisation and positive for another, and that is the widest of several such stretches. But to count as hyperbolic it has to be larger in size than ε₂ in both, and no such range is 0.05 eV wide. Within that stretch it comes nearest at 2.20 eV, where ε is −6.3 + 15i along a, −0.92 + 12i along b and 8.0 + 15i along c."]}, "run_times": {"this_property": ["r²SCAN single point with independent-particle optics (8 atoms, 480 k-points, 240-point k-mesh for the optics, 120 bands, k·p interpolation between the k-points): 1.8 min on 4 vCPUs (AMD EPYC)."]}}